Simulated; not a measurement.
{"formula": "CsSbClF3", "space_group": "I-42m", "property": "Mössbauer parameters", "of": {"nucleus": "121Sb"}, "method": {"name": "r²SCAN", "program": "dft", "known_error": "In our tests its isomer shifts missed 16 measured ones by 0.5 mm/s on average, and its quadrupole couplings missed 83 measured ones of various elements, three of them Sb's, by 10% in the median."}, "notes": ["The parameters are for atoms at rest. Velocities are for the γ ray of 37.13 keV. The coupling is eQVzz, for the ground level's tabulated quadrupole moment Q of −543 mb (Stone, IAEA, INDC(NDS)-0833, 2021).", "The isomer shift is against InSb, from the density at the nucleus by a straight line that is fitted to the measured shifts of 16 sites. In our tests that line put InSb itself at +0.47 mm/s, and not at zero. How well it ranks similar crystals hasn't been tested.", "Spin–orbit coupling is left out, which can move the gradients at and beside Sb. In our tests it moved some heavy elements' by next to nothing, and Bi's in Bi₂Se₃ by over half.", "The remaining notes are on the crystal's structure and ground state.", "The gap of a halide in r²SCAN is typically 25 to 35% too narrow, by our tests.", "With spin–orbit coupling a gap in r²SCAN is usually too narrow, so it needn't be nearer the real one than the gap without."], "values": {"sites": {"Sb": {"isomer_shift_mm_per_s": -6.1, "quadrupole_coupling_mm_per_s": 14.5, "Vzz_1e21_V_per_m2": -33.1, "asymmetry": 0.01, "Vzz_axis": "at 40° to its shortest bond (to F)"}}}, "structure": {"cell": {"a": 9.898, "c": 11.705}, "sites": [["Cs", "4d", 0, 0.5, 0.25], ["Cs", "4e", 0, 0, 0.1964], ["Sb", "8i", 0.2105, 0.2105, 0.459], ["Cl", "8f", 0.2912, 0, 0], ["F", "8i", 0.2209, 0.2209, 0.8148], ["F", "16j", 0.0316, 0.2243, 0.3829]], "relaxed_in": "r²SCAN", "starting_structure": "a measured one from the Crystallography Open Database"}, "ground_state": {"method": "r²SCAN", "program": "dft", "energy_above_hull_meV_per_atom": 0, "magnetic_order": "none"}, "notes_on_the_results": {"notes": ["By Löwdin's projections, Sb's valence shell holds 1.76 s and 1.59 p electrons, of which the p orbital along the axis of Vzz holds 0.66 electrons, and the two across it 0.47 each on average. These counts move charge from anions to cations, so they compare only between sites with like neighbours, and to about 0.03 electron. In our tests an imbalance of under 0.2 electron followed the gradient poorly. In a few test crystals an s electron was worth about −19 mm/s of shift, and a p electron +1."]}, "run_times": {"this_property": ["r²SCAN single point with electric field gradients (24 atoms, 4×4×4 k-mesh): 28 s on 4 vCPUs (AMD EPYC).", "r²SCAN single point (24 atoms, 4×4×4 k-mesh): 47 s on 4 vCPUs (AMD EPYC).", "Together these used 5.0 vCPU-minutes."]}}